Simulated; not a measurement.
{"formula": "Y3ScIr4", "space_group": "P4/mmm", "property": "relaxed structure and formation energy", "method": {"name": "r²SCAN", "program": "our DFT code", "known_error": "On alloys and other crystals with few anions or none in our tests, it missed measured formation enthalpies by 0.05 eV per atom and volumes by 1.5% on average. Its competing phases and elements may have used any of our builds. Put on one zero, their energies agreed within 0.13 meV per atom in nine of ten, but about one magnetic run in fifty ended in another state."}, "notes": ["A learned potential took the relaxation's first steps, and DFT finished it. No distortion of lower symmetry was looked for, except any that an order of spins or orbitals brings, so the crystal may be unstable against one.", "The values with spin–orbit coupling rest on a further run, with no atom moved. All the others leave it out. In our tests on six compounds, our DFT code and VASP differed by 0.01 eV per atom on average in the coupling's effect on the formation energy.", "The hull is built from a list of measured and predicted phases of these elements, in the same method. Most of those were relaxed by a learned potential and then loosely by DFT, which in a few left the potential's cell as it was.", "In our tests the cohesive energies of 22 transition metals missed by 0.4 eV per atom on average, and a compound carries its elements' errors in proportion.", "The states at the Fermi level are averaged over about 0.1 eV.", "A label such as Y1 counts that element's sites, in the structure's order.", "The formation energy is relative to hcp Y (ferromagnetic in r²SCAN, unlike the real metal; the moments lower that metal by about 40 meV per Y atom), hcp Sc (ferromagnetic in r²SCAN, unlike the real metal; the moments lower that metal by about 40 meV per Sc atom) and fcc Ir.", "Our list of phases has no other structure of this formula, so none was compared."], "values": {"formation_energy_eV_per_atom": -0.908, "energy_above_hull_meV_per_atom": 20, "cohesive_energy_eV_per_atom": 6.52, "band_gap_eV": 0.0, "states_at_fermi_level_per_eV_per_atom": 0.28, "unenhanced_sommerfeld_coefficient_mJ_per_K2_per_mol_of_atoms": 0.67, "density_g_per_cm3": 11.78, "volume_Å3_per_atom": 19.05, "magnetic_order": "none", "formation_energy_with_spin_orbit_eV_per_atom": -0.882, "band_gap_with_spin_orbit_eV": 0.0, "states_at_fermi_level_with_spin_orbit_per_eV_per_atom": 0.29, "dimensions_of_bonding": 3, "is_polar": false, "nearest_neighbours_Å": {"Sc–Ir": 2.81, "Y–Ir": 2.94}, "neighbours": {"Y1": "8 Ir at 2.95 Å and 6 Y (4 at 3.31 and 2 at 3.56 Å)", "Y2": "8 Ir (4 at 2.94 and 4 at 2.97 Å), 5 Y (4 at 3.31 and 1 at 3.56 Å) and 1 Sc at 3.38 Å", "Sc": "8 Ir at 2.81 Å, 4 Sc at 3.31 Å and 2 Y at 3.38 Å", "Ir1": "8 Y (4 at 2.94 and 4 at 2.95 Å) and 4 Ir at 3.31 Å", "Ir2": "4 Sc at 2.81 Å, 4 Y at 2.97 Å and 5 Ir (1 at 3.10 and 4 at 3.31 Å)"}, "lowest_mixture_of_other_formulas": [{"formula": "Y4Ir3", "space_group": "R-3m", "share_of_atoms": 0.525, "formation_energy_eV_per_atom": -0.859, "structure_is_from": "Alexandria"}, {"formula": "ScIr", "space_group": "Pm-3m", "share_of_atoms": 0.25, "formation_energy_eV_per_atom": -1.122, "structure_is_from": "the Materials Project"}, {"formula": "YIr2", "space_group": "Fd-3m", "share_of_atoms": 0.225, "formation_energy_eV_per_atom": -0.872, "structure_is_from": "the Materials Project"}], "energy_above_that_mixture_meV_per_atom": 20}, "structure": {"cell": {"a": 3.311, "c": 13.895}, "sites": [["Y", "1a", 0, 0, 0], ["Y", "2g", 0, 0, 0.2565], ["Sc", "1b", 0, 0, 0.5], ["Ir", "2h", 0.5, 0.5, 0.1289], ["Ir", "2h", 0.5, 0.5, 0.3884]], "relaxed_in": "r²SCAN", "before_relaxation": {"source": "a calculated one from the Alexandria database", "space_group": "P4/mmm", "cell": {"a": 3.29, "c": 14.279}, "sites": [["Y", "1a", 0, 0, 0], ["Y", "2g", 0, 0, 0.2568], ["Sc", "1b", 0, 0, 0.5], ["Ir", "2h", 0.5, 0.5, 0.1289], ["Ir", "2h", 0.5, 0.5, 0.3885]]}}, "notes_on_the_results": {"notes": ["No lower state came from starting with parallel spins.", "It has no gap, as the valence and conduction bands overlap, by at least 0.67 eV.", "With spin–orbit coupling it has no gap, as the valence and conduction bands overlap by at least 0.53 eV. Without it there is none, as they overlap by at least 0.67 eV. The two overlaps come from different k-points, so a change in them needn't all be the coupling's."]}, "run_times": {"relaxation_and_ground_state": ["The learned potential PET-MAD, first guess at the structure, which DFT may not use (8 atoms): 14 s on 4 vCPUs (AMD EPYC).", "Our DFT code, r²SCAN single point, 5 runs (8 atoms): from 10 s (256 k-points, light settings) to 18 s (576 k-points) on 4 vCPUs (AMD EPYC), summing to 69 s.", "Our DFT code, r²SCAN relaxation (8 atoms, 256 k-points, 4 steps): 15 s on 4 vCPUs (AMD EPYC).", "Our DFT code, r²SCAN relaxation (8 atoms, 576 k-points, 4 steps): 9 s on 16 vCPUs (AMD EPYC).", "Our DFT code, r²SCAN single point with band energies, 2 runs (8 atoms, 288 k-points): 17 s (bands at 75 k-points) and 21 s (bands at 162 k-points) on 4 vCPUs (AMD EPYC).", "Our DFT code, r²SCAN single point with band energies (8 atoms, 288 k-points, bands at 447 k-points): 12 s on 16 vCPUs (AMD EPYC).", "Our DFT code, r²SCAN single point with density of states (8 atoms, 144 k-points, 1,152-point k-mesh for the density of states): 16 s on 4 vCPUs (AMD EPYC).", "Our DFT code, r²SCAN+SOC single point with density of states (8 atoms, 144 k-points, 1,152-point k-mesh for the density of states): 20 s on 16 vCPUs (AMD EPYC).", "Our DFT code, r²SCAN+SOC single point with band energies (8 atoms, 144 k-points, bands at 14 k-points): 10 s on 16 vCPUs (AMD EPYC).", "Together these used 24 vCPU-minutes."]}}